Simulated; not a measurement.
{"formula": "C9H6CrO3", "space_group": "P2_1/m", "property": "point defect", "of": {"defect": "Cr vacancy"}, "method": {"name": "r²SCAN+rVV10 supercell at one k-point, searched from several starting structures in PBEsol, corrected for its size, and set against HSE06's band edges", "program": "VASP 6.6.1, with our DFT code for the band edges and the permittivity, and pydefect 0.10.1 for the correction"}, "notes": ["Charges from +2 to −2 were calculated, in a supercell of 114 atoms whose images lie 9.4 Å apart. There, at one mean-value k-point, away from Γ, VASP relaxed eleven defect structures with PBEsol, and then, with r²SCAN+rVV10, the best at each charge that the defect held. A relaxation stops, often at its first step in the second functional, once it is predicted to gain under 4 meV more in the first or 8 meV in the second, and that gain is counted. One that runs out of steps may have up to 50 meV left. The size correction (after Kumagai and Oba) uses a static permittivity of 3.6 to 3.9 by axis.", "The remaining notes are on the crystal's structure and ground state.", "In a crystal of molecules, the gap in r²SCAN+rVV10 was typically 35 to 45% narrower than by G₀W₀ in our tests."], "caution": "Some of these results are doubtful; see the notes after them.", "structure": {"cell": {"a": 5.878, "b": 10.782, "c": 6.422, "beta": 99.8}, "sites": [["Cr", "2e", 0.1669, 0.25, 0.4828], ["H", "4f", 0.1074, 0.0187, 0.7316], ["H", "4f", 0.2559, 0.6345, 0.3968], ["H", "4f", 0.4698, 0.1351, 0.8642], ["C", "2e", 0.944, 0.25, 0.2491], ["C", "4f", 0.099, 0.6843, 0.3358], ["C", "4f", 0.1053, 0.1192, 0.7369], ["C", "4f", 0.3115, 0.1851, 0.8108], ["C", "4f", 0.3252, 0.1347, 0.3592], ["O", "2e", 0.7957, 0.25, 0.1048], ["O", "4f", 0.4275, 0.0631, 0.2759]], "relaxed_in": "r²SCAN+rVV10", "starting_structure": "a measured one from the Crystallography Open Database"}, "values": {"host_band_gap_eV": 4.17, "stable_charges": [0, -1, -2], "transition_levels": [{"charges": "0/-1", "above_valence_band_eV": 1.56, "below_conduction_band_eV": 2.62}, {"charges": "-1/-2", "above_valence_band_eV": 3.49, "below_conduction_band_eV": 0.68}], "formation_energy_with_fermi_level_at_valence_band_top_eV": {"0": 1.82, "-1": 3.38, "-2": 6.87}, "formation_energy_with_fermi_level_in_mid_gap_eV": 1.29, "growth_for_these_energies": {"chemical_potentials_from_elements_at_0_K_eV": {"Cr": -2.54}, "in_equilibrium_with": ["the phases into which the crystal would decompose, in its place", "elemental C", "solid CH₄ from the Materials Project", "solid Cr(OH)₃ (structure by analogy)", "solid H₂O from the Materials Project"]}, "opposite_growth": {"chemical_potentials_from_elements_at_0_K_eV": {"Cr": -2.4}, "in_equilibrium_with": ["the phases into which the crystal would decompose, in its place", "elemental C", "solid CH₄ from the Materials Project", "solid Cr(OH)₃ (structure by analogy)", "solid CrO(OH) from the Materials Project"], "adds_to_formation_energy_eV": 0.14}, "unpaired_electrons": {"0": 0, "-1": 1, "-2": 0}, "capture_of_a_carrier": {"charge_before": 0, "captures": "electron", "zero_phonon_line_eV": 2.62, "relaxation_energy_eV": 1.51, "mean_phonon_energy_meV": 86, "huang_rhys_factor": null, "classical_barrier_to_nonradiative_capture_eV": 0.2, "emission_peak_if_radiative_eV": 1.11, "emission_width_at_300_K_eV": 0.88}}, "ground_state": {"method": "r²SCAN+rVV10", "program": "our DFT code", "energy_above_hull_meV_per_atom": 354, "magnetic_order": "none"}, "notes_on_the_results": {"notes": ["Aligned by the mean electrostatic potential, HSE06's valence-band top lies 0.40 eV below r²SCAN+rVV10's, and its conduction-band bottom 0.44 eV above r²SCAN+rVV10's, whose gap is 3.34 eV with the supercell's settings. Unless it is said below, a deep level stays put while those edges move, so its depth changes by that edge's shift.", "At a charge of 0, its 3 nearest C (at first 1.82 Å away) move about 0.15 Å inwards, and 3 atoms have between them formed 2 C–C bonds of 1.43 to 1.46 Å. At a charge of −1, with one unpaired electron and 83% of the atoms' spin on three O, one C atom nearby moves 1.1 Å, and then has 1 O at 1.24 Å and 2 C at 1.47 Å, while 2 other C atoms move 0.7 to 0.9 Å, and 3 atoms have between them formed 3 C–C bonds of 1.47 Å. At a charge of −2, one C atom nearby moves 1.3 Å, and then has 1 O at 1.28 Å and 2 C at 1.43 Å, while one other C atom moves 1.2 Å, and 3 atoms have between them formed 3 C–C bonds of 1.43 Å.", "By these energies the crystal can't form from H₂ and O₂ at 1000 K and 1 bar (−0.71 eV for H and −1.10 eV for O), so, of the growths that its competing phases allow, the one that needs the least of those gases is taken, whether or not it is the best. These energies put the crystal 354 meV per atom above its competing phases of other formulas, so it is taken as level with them, which narrows the chemical potentials' range or fixes them.", "At a charge of 0 the defect can capture an electron from the conduction-band bottom, which frees 2.62 eV. The atoms then move, by 6.6 amu^½ Å in mass-weighted distance, and give 1.51 eV to phonons, so the emission peaks at 1.11 eV. Of that relaxation, 0.11 eV is the correction for the cell's size, mostly for the ions' polarisation beyond it. The motion and its forces are only those within the cell. By the forces that set off that motion, the phonons' mean energy is 86 meV, and so the Huang–Rhys factor is 17. That makes the band 0.85 eV wide at half its height in the cold, and 0.88 eV at 300 K. The two states' parabolas cross 0.20 eV up, which is the classical barrier to capture without light. Any error in HSE06's gap passes into these energies. Stiff modes rule the phonons' mean energy, and far softer ones the atoms' motion, so that Huang–Rhys factor can't be trusted. The electron is taken from its band's edge, though by this method it first traps itself in this crystal, by 0.48 eV, which would lower the zero-phonon line by as much. In our tests in GaN, this method's emission peaks were 0.15 to 0.9 eV too low.", "With the Fermi level less than 0.79 eV below the conduction-band bottom its energy is below zero, so it would form until it had pushed the Fermi level back. No growth is in equilibrium with so unstable a crystal. Its own atoms' chemical potentials are on average 0.35 eV higher than those that are used, and one element's may be many times that, which would shift the formation energies, but not the levels.", "The size correction reaches 2.4 eV, so the energy at a charge of −2 is less sure. Only the nearest neighbours are listed, so longer bonds may be left out. In such a compound of Cr, HSE06's gap may be too wide as well as too narrow, and the levels' depths err with it. The edges' error also passes into the formation energies of charged states, and of those with a shallow or localised carrier."], "on_the_method": {"known_error": "This sort of defect wasn't checked systematically, but donors' levels deeper than 0.1 eV were 0.4 eV from measured ones on average, and anion vacancies' 0.6 eV; formation energies were 0.5 eV off for Schottky and Frenkel pairs, nearly all in halides, and a like calculation of neutral oxygen vacancies was 0.8 eV off."}}, "run_times": {"this_property": ["Our DFT code, r²SCAN single point, 2 runs (38 atoms): 7 s (36 k-points) and 11 s (108 k-points) on 16 vCPUs (AMD EPYC).", "Our DFT code, r²SCAN single point with band energies, 3 runs (38 atoms): from 8 s (36 k-points, bands at 38 k-points) to 16 s (36 k-points, bands at 87 k-points) on 16 vCPUs, summing to 35 s.", "Our DFT code, HSE06 single point with band energies (38 atoms, 20 k-points, bands at 2 k-points): 2.6 min on 16 vCPUs (Intel Xeon).", "Our DFT code, r²SCAN DFPT Γ-point phonons, permittivity and Born charges with their ground state (38 atoms, 36 k-points, further k-points of its own for the field's response): 2.1 min on 16 vCPUs (Intel Xeon).", "pydefect, finite-size charge corrections, 18 runs: 2 to 4 s each on 4 vCPUs, summing to 49 s.", "Its runs, timed or not, include those on the perfect crystal, and any on an element, but not those behind its hull of competing phases."]}}